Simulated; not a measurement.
{"formula": "CdAl4P4Se", "space_group": "R3m", "property": "surface energy and band edges", "of": {"face": "(1 0 -1 1)", "terminations": ["half a plane of P, with Al at 0.16 Å and Se at 0.70 Å beneath it as cut", "half a plane of P, with Cd at 0.53 Å beneath it as cut"]}, "method": {"name": "r²SCAN on a slab", "program": "dft"}, "notes": ["The cut leaves half of one plane on each side, and a face that ends in a whole plane can have very different values.", "The cut breaks 7.8 Al–P (2.38 to 2.39 Å) and 3.1 Cd–Se (2.63 Å) bonds per nm², for the two new faces together.", "The slab's two sides differ, so its energy and stress are their means, and any pair of numbers is in the order of the terminations.", "The slab is bare and stoichiometric. A learned potential (PET-OMat) chose its cut.", "The remaining notes are on the crystal's structure and ground state.", "The gap in r²SCAN is typically 20 to 30% too narrow, by our tests."], "caution": "Some of these results are doubtful; see the notes after them.", "values": {"mean_surface_energy_J_per_m2": null, "ionisation_energy_eV": null, "electron_affinity_eV": null}, "structure": {"cell": {"a": 3.923, "c": 49.153}, "sites": [["Cd", "3a", 0, 0, 0], ["Al", "3a", 0, 0, 0.1938], ["Al", "3a", 0, 0, 0.3992], ["Al", "3a", 0, 0, 0.5909], ["Al", "3a", 0, 0, 0.7965], ["P", "3a", 0, 0, 0.0507], ["P", "3a", 0, 0, 0.2423], ["P", "3a", 0, 0, 0.4477], ["P", "3a", 0, 0, 0.845], ["Se", "3a", 0, 0, 0.6396]], "relaxed_in": "r²SCAN", "starting_structure": "a calculated one, made by putting other elements into a structure from the Materials Project or the Crystallography Open Database and relaxing it with the learned potential PET-OMat", "slab": {"atoms": 120, "thickness_A": 20.3, "surface_cell": {"a": 7.85, "b": 16.54, "gamma": 96.8}}}, "ground_state": {"method": "r²SCAN", "program": "dft", "energy_above_hull_meV_per_atom": 32, "magnetic_order": "none"}, "notes_on_the_results": {"notes": ["As cut, the slab has an electric field inside, from a polar cut or from charge that passes between its sides, and it wasn't relaxed. Another termination of this face needn't have one. Such a field tilts a slab's levels, and makes its energy depend on its thickness. So its figures are unreliable, and none is given as a value."], "on_the_method": {"known_error": "None applies, since it gives no value."}}, "run_times": {"this_property": ["The learned potential PET-OMat, first guess at the structure, which DFT may not use (10 atoms): 11 s on 4 vCPUs (AMD EPYC).", "The learned potential PET-OMat, screening and relaxations of candidate slabs, 4 runs (at most 128 atoms): from 42 s (1 face) to 7.0 min (15 faces) on 16 vCPUs (AMD EPYC), summing to 11 min.", "r²SCAN relaxation in a fixed cell, 7 runs (cell with vacuum): from 16 s (20 atoms, 15 k-points, 5 steps) to 72 s (90 atoms, 6 k-points, 6 steps) on 16 vCPUs (AMD EPYC), summing to 4.8 min.", "r²SCAN single point, 21 runs: from 13 s (10 atoms, 272 k-points) to 6.1 min (120 atoms, 28 k-points, cell with vacuum) on 16 vCPUs, summing to 38 min.", "r²SCAN single point, 6 runs: from 13 s (10 atoms, 78 k-points) to 31 s (60 atoms, 2 k-points, cell with vacuum) on 4 vCPUs (AMD EPYC), summing to 2.1 min.", "r²SCAN single point with band energies, 2 runs (90 atoms, cell with vacuum): 2.3 min (6 k-points, bands at 17 k-points) and 2.9 min (16 k-points, bands at 15 k-points) on 16 vCPUs (AMD EPYC).", "r²SCAN single point with band energies (10 atoms, 49 k-points, bands at 1 k-point): 6 s on 4 vCPUs (AMD EPYC).", "HSE06 single point with band energies (10 atoms, 49 k-points, bands at 1 k-point): 14 s on 16 vCPUs (AMD EPYC).", "HSE06 single point, 3 runs (cell with vacuum): from 48 s (20 atoms, 18 k-points) to 2.7 min (60 atoms, 5 k-points) on 16 vCPUs (AMD EPYC), summing to 4.4 min.", "Together these used 17 vCPU-hours.", "These runs were for 6 cuts of its faces together."]}}